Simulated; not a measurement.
{"formula": "Ba4CaZr5O15", "space_group": "P4/mmm", "property": "refractive index and optical absorption", "method": {"name": "r²SCAN by independent particles, moved to HSE06's gap, without excitons, local fields, phonons or spin–orbit coupling", "program": "dft", "known_error": "In our tests on 54 crystals with direct gaps over 1.2 eV, it missed the refractive index measured below the gap by 3% on average, while Abbe numbers were about a quarter too high, and absorption near the edge was often only half the measured."}, "notes": ["The remaining notes are on the crystal's structure and ground state.", "The gap in r²SCAN is typically 20 to 30% too narrow, by our tests."], "caution": "The crystal's structure or ground state is in some doubt; see the notes after the results.", "values": {"refractive_index_at_long_wavelengths": 2.02, "electronic_permittivity": 4.09, "refractive_index_at_589_nm": 2.06, "birefringence_at_long_wavelengths": 0.001, "birefringence_at_589_nm": 0.001, "abbe_number": 36, "onset_of_direct_absorption_at_1_per_μm_eV": 5.07, "onset_above_band_gap_eV": 0.43, "onset_of_direct_absorption_at_10_per_μm_eV": 5.63, "direct_absorption_at_589_nm_per_μm": 0, "efficiency_of_an_ideal_solar_cell_0.5_μm_thick_by_direct_absorption_percent": 0.0}, "structure": {"cell": {"a": 4.187, "c": 20.93}, "sites": [["Ba", "2g", 0, 0, 0.1975], ["Ba", "2g", 0, 0, 0.3993], ["Ca", "1a", 0, 0, 0], ["Zr", "1d", 0.5, 0.5, 0.5], ["Zr", "2h", 0.5, 0.5, 0.0968], ["Zr", "2h", 0.5, 0.5, 0.2986], ["O", "1c", 0.5, 0.5, 0], ["O", "2e", 0, 0.5, 0.5], ["O", "2h", 0.5, 0.5, 0.1981], ["O", "2h", 0.5, 0.5, 0.3993], ["O", "4i", 0, 0.5, 0.0946], ["O", "4i", 0, 0.5, 0.2984]], "relaxed_in": "r²SCAN", "starting_structure": "a calculated one from the Materials Project"}, "ground_state": {"method": "r²SCAN", "program": "dft", "energy_above_hull_meV_per_atom": 40, "magnetic_order": "none"}, "notes_on_the_results": {"notes": ["Every transition is moved up by 1.02 eV, which makes the least direct gap 5.03 eV, as in HSE06. The band gap in HSE06 is 4.65 eV, and without phonons nothing is absorbed between the two. The calculated cell is nearly 5 copies of a smaller one, whose bands it folds together, so the least direct gap here may be an indirect gap of that smaller cell.", "The transition across r²SCAN's least direct gap, at Γ in this cell's folded zone, is weak: its Kane energy 2|p|²/m is 0.69 eV, as a mean over polarisations (0.66 across c and 0.75 along c). Several states lie at each end, and the Kane energy is summed over those at one end. The first transition at that point whose mean Kane energy is 1 eV or more lies 0.23 eV higher.", "The polarisations' onsets lie close together: their spread, from where one reaches 1 per μm to where all do, is 0.01 eV.", "Up to 12 eV, the mean ε₂, smoothed by 0.1 eV, has peaks of 7.1 at 7.7 eV, 6.5 at 9.6 eV and 5.9 at 11.1 eV.", "The onsets share the error of HSE06's gap. In our tests on crystals other than halides to which it gave 4 to 6 eV, HSE06 missed 14 measured band gaps by 0.4 eV on average, nearly always too narrow, and 28 edges of absorption by as much, either way.", "The remaining notes are on the crystal's structure and ground state.", "Another structure of this formula, one from the Materials Project in space group I-42m, lies 11 meV per atom below the crystal."]}, "run_times": {"this_property": ["HSE06 single point with band energies (25 atoms, 25 k-points, bands at 5 k-points): 18 s on 16 vCPUs (AMD EPYC).", "r²SCAN single point with independent-particle optics (25 atoms, 50 k-points, 228 bands, k·p interpolation between the k-points): 2.1 min on 4 vCPUs (AMD EPYC).", "r²SCAN single point with independent-particle optics (25 atoms, 50 k-points, 1 k-point for the optics, 95 empty bands): 30 s on 4 vCPUs (AMD EPYC).", "Together these used 15 vCPU-minutes."]}}